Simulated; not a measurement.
{"formula": "Ni2AuZn", "space_group": "P4/mmm", "property": "relaxed structure and formation energy", "method": {"name": "r²SCAN", "program": "our DFT code", "known_error": "On magnetic metals in our tests, it missed measured formation enthalpies by 0.08 eV per atom and volumes by 2% on average. Its competing phases and elements may have used any of our builds. Put on one zero, their energies agreed within 0.13 meV per atom in nine of ten, but about one magnetic run in fifty ended in another state."}, "notes": ["A learned potential took the relaxation's first steps, and DFT finished it. No distortion of lower symmetry was looked for, except any that an order of spins or orbitals brings, so the crystal may be unstable against one.", "The values with spin–orbit coupling rest on a further run, with no atom moved and the spins started along c. All the others leave it out. In our tests on six compounds, our DFT code and VASP differed by 0.01 eV per atom on average in the coupling's effect on the formation energy.", "The hull is built from a list of measured and predicted phases of these elements, in the same method. Most of those were relaxed by a learned potential and then loosely by DFT, which in a few left the potential's cell as it was.", "In our tests the cohesive energies of 22 transition metals missed by 0.4 eV per atom on average, and a compound carries its elements' errors in proportion.", "The states at the Fermi level are averaged over about 0.1 eV.", "The formation energy is relative to ferromagnetic fcc Ni, fcc Au and hcp Zn.", "r²SCAN can give a metal moments that are too large, or that the real one lacks, and can choose the wrong order."], "structure": {"cell": {"a": 3.759, "c": 3.631}, "sites": [["Ni", "2e", 0, 0.5, 0.5], ["Au", "1a", 0, 0, 0], ["Zn", "1c", 0.5, 0.5, 0]], "relaxed_in": "r²SCAN", "before_relaxation": {"source": "a calculated one from the Alexandria database", "space_group": "P4/mmm", "cell": {"a": 3.83, "c": 3.639}, "sites": [["Ni", "2e", 0, 0.5, 0.5], ["Au", "1a", 0, 0, 0], ["Zn", "1c", 0.5, 0.5, 0]]}}, "values": {"formation_energy_eV_per_atom": -0.088, "energy_above_hull_meV_per_atom": 47, "cohesive_energy_eV_per_atom": 3.64, "band_gap_eV": 0.0, "states_at_fermi_level_per_eV_per_atom": 0.84, "unenhanced_sommerfeld_coefficient_mJ_per_K2_per_mol_of_atoms": 1.98, "density_g_per_cm3": 12.29, "volume_Å3_per_atom": 12.83, "magnetic_order": "ferromagnetic", "kind_of_order_is_decided_in_this_method": true, "net_moment_μB_per_formula_unit": 0.72, "formation_energy_with_spin_orbit_eV_per_atom": -0.106, "band_gap_with_spin_orbit_eV": 0.0, "states_at_fermi_level_with_spin_orbit_per_eV_per_atom": 0.82, "dimensions_of_bonding": 3, "is_polar": false, "nearest_neighbours_Å": {"Ni–Au": 2.61, "Ni–Zn": 2.61}, "neighbours": {"Ni": "4 Au at 2.61 Å, 4 Zn at 2.61 Å and 4 Ni at 2.66 Å [cuboctahedron]", "Au": "8 Ni at 2.61 Å and 4 Zn at 2.66 Å [cuboctahedron]", "Zn": "8 Ni at 2.61 Å and 4 Au at 2.66 Å [cuboctahedron]"}, "shortest_distances_of_other_pairs_Å": {"Au–Au": 3.63, "Zn–Zn": 3.63}, "lowest_mixture_of_other_formulas": [{"formula": "Au3Zn", "space_group": "Cmce", "share_of_atoms": 0.333, "formation_energy_eV_per_atom": -0.149, "structure_is_from": "the Materials Project"}, {"formula": "NiZn", "space_group": "P4/mmm", "share_of_atoms": 0.333, "formation_energy_eV_per_atom": -0.254, "structure_is_from": "the Materials Project"}, {"formula": "Ni", "share_of_atoms": 0.333}], "energy_above_that_mixture_meV_per_atom": 47}, "notes_on_the_results": {"notes": ["Another structure of this formula, one built by analogy in space group Fm-3m, lies 38 meV per atom above the crystal."]}, "run_times": {"relaxation_and_ground_state": ["The learned potential PET-OMat, first guess at the structure, which DFT may not use (4 atoms): 8 s on 4 vCPUs (Intel Xeon).", "Our DFT code, r²SCAN single point, 10 runs: from 5 s (4 atoms, 588 k-points, light settings) to 32 s (16 atoms, 160 k-points, spin-polarised, light settings) on 4 vCPUs (AMD EPYC), summing to 2.1 min.", "Our DFT code, r²SCAN single point, 2 runs (spin-polarised): 47 s (8 atoms, 2,400 k-points) and 2.4 min (16 atoms, 1,200 k-points) on 16 vCPUs (Intel Xeon).", "Our DFT code, r²SCAN relaxation (4 atoms, 686 k-points, spin-polarised, 5 steps): 11 s on 4 vCPUs (AMD EPYC).", "Our DFT code, r²SCAN relaxation, 4 runs (spin-polarised): from 13 s (4 atoms, 4,800 k-points, 5 steps) to 77 s (16 atoms, 1,200 k-points, 4 steps) on 16 vCPUs (AMD EPYC), summing to 2.9 min.", "Our DFT code, r²SCAN single point, 6 runs (spin-polarised, light settings): from 21 s (8 atoms, 294 k-points) to 2.4 min (16 atoms, 192 k-points) on 4 vCPUs (AMD EPYC), summing to 5.5 min.", "Our DFT code, r²SCAN single point with band energies (4 atoms, 4,800 k-points, bands at 370 k-points, spin-polarised): 11 s on 16 vCPUs (AMD EPYC).", "Our DFT code, r²SCAN single point with density of states (4 atoms, 2,662 k-points, spin-polarised): 16 s on 4 vCPUs (AMD EPYC).", "Our DFT code, r²SCAN+SOC single point with density of states (4 atoms, 2,662 k-points): 22 s on 16 vCPUs (Intel Xeon).", "Together these used 2.3 vCPU-hours."]}}